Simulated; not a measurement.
{"formula": "Ba2GeO4", "space_group": "P2_1/c", "property": "point defect", "of": {"defect": "Ge vacancy"}, "method": {"name": "HSE06 supercell at one k-point, with the atoms held where r²SCAN left them after a search in PBEsol, and corrected for its size", "program": "VASP 6.6.1, with our DFT code for the band gap and the permittivities, and pydefect 0.10.1 for the correction", "known_error": "This sort of defect wasn't checked systematically, but donors' levels deeper than 0.1 eV were 0.3 eV from measured ones on average, and anion vacancies' 0.5 eV; it binds localised holes less deeply than our study in r²SCAN, by up to 2 eV in the widest gaps."}, "notes": ["Charges from +4 to −4 were calculated, in a supercell of 56 atoms whose images lie 9.7 Å apart. There, at one mean-value k-point, away from Γ, VASP relaxed 72 defect structures with PBEsol, and then, with r²SCAN, the best at each charge that the defect held. A relaxation stops, often at its first step in the second functional, once it is predicted to gain under 4 meV more in the first or 8 meV in the second, and that gain is counted. One that runs out of steps may have up to 50 meV left. The size correction (after Kumagai and Oba) uses a static permittivity of 13 to 21 by axis.", "At a charge of −2 or above, the vacancy's holes can bond the anions around it in many ways. So further starting structures brought those anions together, or moved one towards the empty site. The most promising new structures, if any, were also relaxed in r²SCAN, and count where it finds them clearly lower. A still lower one isn't ruled out.", "Only the nearest neighbours are listed, so longer bonds may be left out.", "The remaining notes are on the crystal's structure and ground state.", "The gap in r²SCAN is typically 20 to 30% too narrow, by our tests."], "caution": "Some of these results are doubtful; see the notes after them.", "structure": {"cell": {"a": 6.01, "b": 7.61, "c": 11.832, "beta": 118.13}, "sites": [["Ba", "4e", 0.0355, -0.0012, 0.3028], ["Ba", "4e", 0.3192, 0.658, 0.5793], ["Ge", "4e", 0.336, 0.2209, 0.5805], ["O", "4e", 0.1459, 0.1805, 0.1399], ["O", "4e", 0.231, 0.1826, 0.9269], ["O", "4e", 0.299, 0.5074, 0.073], ["O", "4e", 0.3457, 0.7222, 0.3249]], "relaxed_in": "r²SCAN", "starting_structure": "a calculated one from the Alexandria database"}, "values": {"host_band_gap_eV": 5.83, "stable_charges": [3, 2, 1, 0, -2, -4], "transition_levels": [{"charges": "+3/+2", "above_valence_band_eV": 0.67, "below_conduction_band_eV": 5.15}, {"charges": "+2/+1", "above_valence_band_eV": 1.53, "below_conduction_band_eV": 4.29}, {"charges": "+1/0", "above_valence_band_eV": 2.22, "below_conduction_band_eV": 3.6}, {"charges": "0/-2", "above_valence_band_eV": 2.83, "below_conduction_band_eV": 3.0}, {"charges": "-2/-4", "above_valence_band_eV": 3.32, "below_conduction_band_eV": 2.5}]}, "ground_state": {"method": "r²SCAN", "program": "our DFT code", "energy_above_hull_meV_per_atom": 0, "magnetic_order": "none"}, "notes_on_the_results": {"notes": ["VASP then ran HSE06 on nine of the defect's structures and on the perfect cell, with the atoms held. Those are the states that were stable in r²SCAN or might become so, and the hybrid hasn't tested any other charge. The valence-band top is the perfect cell's highest level, moved by r²SCAN's step from its k-point to the true top, and the gap of 5.8 eV is HSE06's by our DFT code.", "As the Fermi level rises through the gap, the defect's charge goes from +3 to +2, then +1, then 0, then −2, then −4. (+3/+2) lies 0.67 eV above the valence-band top and 5.15 eV below the conduction-band bottom. (+2/+1) lies 1.53 eV above the valence-band top and 4.29 eV below the conduction-band bottom. (+1/0) lies 2.22 eV above the valence-band top and 3.60 eV below the conduction-band bottom. (0/−2) lies 2.83 eV above the valence-band top and 3.00 eV below the conduction-band bottom. It takes more than one electron at once (negative U), and there the charge −1 lies 0.25 eV higher. (−2/−4) lies 3.32 eV above the valence-band top and 2.50 eV below the conduction-band bottom. It takes more than one electron at once (negative U), and there the charge −3 lies 0.26 eV higher.", "Counting from the valence-band top, the study from r²SCAN's energies, in the same gap, has (+3/+2) at 0.82 eV; (+2/+1) at 1.68 eV; (+1/0) at 2.28 eV; (0/−2) at 2.77 eV; (−2/−3) unsettled at 3.07 eV; (−3/−4) at 3.36 eV. That study's energy at a charge of −3 isn't plain r²SCAN's, whose self-interaction tends to spread a carrier. The trapped hole's energy is taken from its orbital, as calculated in the same structure without that carrier.", "At a charge of −4, one Ba atom nearby moves 1.4 Å towards the site, and then has 5 O at 2.47 to 2.95 Å. At a charge of −2, one O atom nearby moves 1.4 Å, and then has 1 O at 1.51 Å. At a charge of 0, one O atom nearby moves 1.6 Å, into the empty site, and then has 2 O at 1.47 Å. At a charge of +1, with one unpaired electron and 83% of the atoms' spin on two O, one O atom nearby moves 2.7 Å, into the empty site, and then has 1 O at 1.38 Å, while one other O atom moves 2.2 Å, and 4 atoms have between them formed 2 O–O bonds of 1.39 Å. At a charge of +2, one O atom nearby moves 2.4 Å, into the empty site, and then has 1 O at 1.35 Å, while one other O atom moves 1.5 Å, and 4 atoms have between them formed 2 O–O bonds of 1.35 Å.", "At a charge of +3, HSE06 leaves a force of 2.0 eV/Å, net of any in the perfect cell, on an atom, so that state might gain up to some tenths of an eV by relaxing. With self-interaction taken out, the study in r²SCAN traps a hole 3.36 eV from the valence-band top, at a charge of −3. Methods can differ by half an eV or more on such a carrier, even on one structure.", "In the study in r²SCAN, the last hole at a charge of +3 is bound hardly more deeply, if at all, than one that traps itself in the perfect crystal, which gains 0.92 eV with its self-interaction avoided. So it may belong or pass to the host, and that charge may not be stable. HSE06 often makes so wide a gap too narrow, by a few tenths of an eV or, in the widest, by over 2 eV, so levels may lie further from one edge or both than is given, and one just inside the true gap may be missed."]}, "run_times": {"this_property": ["Our DFT code, r²SCAN single point (28 atoms, 24 k-points): 15 s on 4 vCPUs (AMD EPYC).", "Our DFT code, HSE06 single point with band energies (28 atoms, 12 k-points, bands at 1 k-point): 2.2 min on 16 vCPUs (AMD EPYC).", "Our DFT code, r²SCAN single point with band energies (28 atoms, 40 k-points, bands at 4 k-points): 11 s on 16 vCPUs (AMD EPYC).", "Our DFT code, r²SCAN DFPT Γ-point phonons, permittivity and Born charges with their ground state (28 atoms, 24 k-points, further k-points of its own for the field's response): 2.0 min on 16 vCPUs (AMD EPYC).", "pydefect, finite-size charge corrections, 82 runs: 2 to 4 s each on 4 vCPUs, summing to 3.0 min.", "Its runs, timed or not, include those on the perfect crystal, and the semilocal search for the defect's structures."]}}